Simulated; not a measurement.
{"formula": "LiBO2", "space_group": "I-42d", "property": "point defect", "of": {"defect": "interstitial O"}, "method": {"name": "HSE06 supercell at one k-point, with the atoms held where r²SCAN left them after a search in PBEsol, and corrected for its size", "program": "VASP 6.6.1, with our DFT code for the band gap and the permittivities, and pydefect 0.10.1 for the correction"}, "notes": ["Charges from +2 to −2 were calculated, in a supercell of 128 atoms whose images lie 10.6 Å apart. There, at one mean-value k-point, away from Γ, VASP relaxed 17 defect structures with PBEsol, and then, with r²SCAN, the best at each charge that the defect held. A relaxation stops, often at its first step in the second functional, once it is predicted to gain under 4 meV more in the first or 8 meV in the second, and that gain is counted. One that runs out of steps may have up to 50 meV left. The size correction (after Kumagai and Oba) uses a static permittivity of 6.5 to 9.9 by axis.", "Each charge's spin was chosen at a k-point that splits degenerate levels, and in PBEsol unless another came close there, so a higher one may be the true one. Only its likeliest places were calculated, so a lower one may have been missed. Only the nearest neighbours are listed, so longer bonds may be left out.", "The remaining notes are on the crystal's structure and ground state.", "The measured crystal that matches it was made under high pressure, and may be only metastable at normal pressure.", "The gap in r²SCAN is typically 20 to 30% too narrow, by our tests."], "caution": "Some of these results are doubtful; see the notes after them.", "values": {"host_band_gap_eV": 9.21, "stable_charges": [2, 1, 0, -2], "transition_levels": [{"charges": "+2/+1", "above_valence_band_eV": 0.25, "below_conduction_band_eV": 8.96}, {"charges": "+1/0", "above_valence_band_eV": 1.53, "below_conduction_band_eV": 7.69}, {"charges": "0/-2", "above_valence_band_eV": 4.99, "below_conduction_band_eV": 4.22}]}, "structure": {"cell": {"a": 4.177, "c": 6.535}, "sites": [["Li", "4a", 0, 0, 0], ["B", "4b", 0, 0, 0.5], ["O", "8d", 0.3412, 0.25, 0.125]], "relaxed_in": "r²SCAN", "starting_structure": "a measured one from the Crystallography Open Database"}, "ground_state": {"method": "r²SCAN", "program": "our DFT code", "energy_above_hull_meV_per_atom": 0, "magnetic_order": "none"}, "notes_on_the_results": {"notes": ["VASP then ran HSE06 on five of the defect's structures and on the perfect cell, with the atoms held. Those are the states that were stable in r²SCAN or might become so, and the hybrid hasn't tested any other charge. The valence-band top is the perfect cell's highest level, moved by r²SCAN's step from its k-point to the true top, and the gap of 9.2 eV is HSE06's by our DFT code.", "As the Fermi level rises through the gap, the defect's charge goes from +2 to +1, then 0, then −2. (+2/+1) lies 0.25 eV above the valence-band top and 8.96 eV below the conduction-band bottom. (+1/0) lies 1.53 eV above the valence-band top and 7.69 eV below the conduction-band bottom. (0/−2) lies 4.99 eV above the valence-band top and 4.22 eV below the conduction-band bottom. It takes more than one electron at once (negative U), and there the charge −1 lies 0.54 eV higher.", "Counting from the valence-band top, the study from r²SCAN's energies, in the same gap, has (+2/+1) at 0.54 eV; (+1/0) at 1.79 eV; (0/−2) at 4.99 eV.", "At a charge of −2, it has 2 B at 1.43 Å and 2 Li at 1.72 Å. At a charge of 0, it has 1 O at 1.40 Å and 1 B at 1.45 Å. At a charge of +1, with one unpaired electron and 59% of the atoms' spin on one O, it has 1 O at 1.36 Å. At a charge of +2, with two unpaired electrons and 74% of the atoms' spin on two O, it has 1 O at 1.26 Å, and 2 Li atoms have moved 0.6 to 0.7 Å away from it.", "At a charge of +2, HSE06 leaves a force of 1.9 eV/Å, net of any in the perfect cell, on an atom, so that state might gain up to some tenths of an eV by relaxing.", "That near the valence-band top, and at so high a charge, (+2/+1) may not lie in the gap at all, given the error of the correction for the cell's size.", "In r²SCAN another spin lay about as low at a charge of +2. The hybrid wasn't run with that spin, so such a charge may be more stable than it seems here.", "In the study in r²SCAN, the last hole at a charge of +2 is bound hardly more deeply, if at all, than one that traps itself in the perfect crystal, which gains 0.89 eV with its self-interaction avoided. So it may belong or pass to the host, and that charge may not be stable. HSE06 often makes so wide a gap too narrow, by a few tenths of an eV or, in the widest, by over 2 eV, so levels may lie further from one edge or both than is given, and one just inside the true gap may be missed."], "on_the_method": {"known_error": "This sort of defect wasn't checked systematically, but donors' levels deeper than 0.1 eV were 0.3 eV from measured ones on average, and anion vacancies' 0.5 eV."}}, "run_times": {"this_property": ["Our DFT code, r²SCAN single point (8 atoms, 144 k-points): 5 s on 4 vCPUs (AMD EPYC).", "Our DFT code, HSE06 single point with band energies (8 atoms, 5×5×5 k-mesh, bands at 3 k-points): 12 s on 16 vCPUs (AMD EPYC).", "Our DFT code, r²SCAN single point with band energies (8 atoms, 7×7×7 k-mesh, bands at 4 k-points): 5 s on 4 vCPUs (AMD EPYC).", "Our DFT code, r²SCAN DFPT Γ-point phonons, permittivity and Born charges with their ground state (8 atoms, 144 k-points, further k-points of its own for the field's response): 16 s on 4 vCPUs (AMD EPYC).", "pydefect, finite-size charge corrections, 21 runs: 2 to 3 s each on 4 vCPUs (AMD EPYC), summing to 52 s.", "Its runs, timed or not, include those on the perfect crystal, and the semilocal search for the defect's structures."]}}